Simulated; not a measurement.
{"material": "MgAu on SiGe(110)", "family": "metallic compounds on silicon and germanium", "design": {"semiconductor": "SiGe", "face": "(110)", "contact": "MgAu"}, "name": "MgAu on SiGe(110)", "semiconductor": "SiGe", "semiconductor_face": "(110)", "contact": "MgAu", "contact_structure": "relaxed from COD 1510230", "contact_space_group": "Pm-3m", "spin": "none, so any magnetic order is left out", "terminating_element": null, "segregated_element": null, "method": "Periodic cells of alternating semiconductor and contact, each with two interfaces and its own orientation of the contact, which takes the strain. The learned potential PET-MAD chose each cell's endings and arrangement. Our DFT code then relaxed all but the semiconductor's middle in r²SCAN (PAW, 480 eV). A barrier joins r²SCAN's Fermi level to the bulk's HSE06 band edges through the electrostatic potential in that middle, with spin–orbit coupling in the valence edge. It and the interface energy are means of the cell's two interfaces. The interface energy is against the bulk semiconductor and the strained contact, whose strain energy is the learned potential's, at the chemical potentials given, which are in the middle of any range that is left free, and against the pure element for any added atoms. That with no reservoir has each cell at the potentials that favour it least, of those that the two crystals allow. A relaxation has settled once its forces are under 0.12 eV/Å and the next step promises under 0.03 eV, or once they are under 0.35 eV/Å and two steps have gained under 0.03 eV.", "check_against_measurements": {"summary": "This method failed its comparison with measurements on such contacts. Against published barriers of 12 compound contacts on Si and Ge, half of them sputtered nitrides and most with one reading, it was 0.30 eV off (root mean square). The difference between two contacts was 0.36 eV off, which is worse than the 0.26 eV of predicting none, and had the right sign in only 7 of 18 pairs that differ by 0.2 eV or more. Three of the nitrides, including the worst miss, had an amorphous layer at the interface, which the calculation lacks, but it fails without them too. SiGe and interface energies are unchecked. So these values are this method's, and aren't known to be a real contact's.", "properties": {}}, "notes": ["every interface is clean and at 0 K; the search lets the outer 3 to 4 Å of each crystal mix, which for a reactive metal can take up most or all of the contact, as that may be only 11 Å thick", "the search is short and can miss the lowest arrangement, and the barriers have no image lowering or band bending", "the k-mesh is shifted to leave out the zone's centre, so states at a band's very edge aren't sampled; a negative barrier means that the Fermi level lies in the band, and its size is rough", "VASP supplied the band edges' small steps from the k-mesh to the true extrema, and the spin–orbit shift", "SiGe is an ordered crystal, which stands for the alloy with equal parts"], "caution": "Some of these results are doubtful; see the notes after them.", "electron_barrier_eV": 0.84, "hole_barrier_eV": 0.2, "hse06_band_gap_eV": 1.03, "interface_energy_J_per_m2": 0.83, "interface_energy_with_no_reservoir_J_per_m2": 0.98, "values_are": "means over the cells", "cells_without_a_result": 0, "barrier_standard_error_eV": 0.07, "barrier_standard_error_is": "from the 0.14 eV by which such a contact's cells usually scatter", "chemical_potentials_against_the_elements_eV": {"Si": 0.01, "Ge": 0.01, "Mg": -0.61, "Au": -0.61}, "cells": [{"contact_face": "(110)", "contact_strains_percent": [-2.1, -2.1], "area_angstrom2": 43.5, "formula": "Au16Ge26Mg18Si26", "electron_barrier_eV": 0.8, "hole_barrier_eV": 0.23, "interface_energy_J_per_m2": 0.67, "k_mesh": [6, 4, 1], "largest_force_eV_per_angstrom": 0.04, "relaxation_settled": true, "thickest_mixed_layer_angstrom": 0.0, "contact_atoms": 34, "contact_atoms_over_3.6_angstrom_from_the_semiconductors": 24, "structure_from_the_learned_potential": {"lattice_angstrom": [[0.0, 5.545, 0.0], [-7.841, 0.0, 0.0], [1.248, -1.836, 39.685]], "species": ["Mg", "Mg", "Mg", "Au", "Au", "Au", "Au", "Au", "Mg", "Mg", "Mg", "Si", "Si", "Ge", "Ge", "Ge", "Si", "Ge", "Si", "Si", "Si", "Ge", "Ge", "Si", "Si", "Ge", "Ge", "Si", "Si", "Ge", "Ge", "Si", "Si", "Ge", "Ge", "Si", "Si", "Ge", "Ge", "Si", "Si", "Ge", "Ge", "Si", "Si", "Ge", "Ge", "Si", "Si", "Ge", "Ge", "Ge", "Ge", "Si", "Si", "Si", "Ge", "Si", "Ge", "Ge", "Ge", "Si", "Si", "Mg", "Mg", "Mg", "Au", "Au", "Au", "Au", "Au", "Mg", "Mg", "Mg", "Au", "Au", "Au", "Mg", "Mg", "Mg", "Au", "Au", "Au", "Mg", "Mg", "Mg"], "cartesian_positions_angstrom": [[-6.886, 0.714, -16.418], [-4.224, 2.696, -16.331], [-1.684, 4.332, -16.364], [-6.884, 3.477, -16.299], [-1.703, 1.542, -16.111], [-4.214, 5.491, -16.088], [-0.332, 5.319, -14.127], [-5.595, 1.689, -14.1], [-0.382, 2.517, -13.974], [-5.551, 4.492, -13.964], [-2.962, 0.747, -13.616], [-5.823, 2.731, -11.864], [-2.017, 2.704, -11.822], [-3.857, 4.256, -11.821], [-0.014, 4.184, -11.804], [-5.859, 1.38, -9.848], [-0.005, 5.565, -9.841], [-1.966, 1.399, -9.804], [-3.908, 5.532, -9.804], [-5.879, 2.769, -7.874], [-1.953, 2.775, -7.842], [-7.833, 4.168, -7.869], [-3.918, 4.157, -7.84], [-3.922, 0.002, -5.882], [0.005, -0.002, -5.891], [-5.88, 1.392, -5.895], [-1.955, 1.386, -5.883], [-1.96, 2.772, -3.921], [-5.881, 2.772, -3.921], [-3.921, 4.158, -3.921], [0.0, 4.158, -3.921], [0.0, 0.0, -1.96], [-3.921, 0.0, -1.96], [-1.96, 1.386, -1.96], [-5.881, 1.386, -1.96], [-5.881, 2.772, 0.0], [-1.96, 2.772, 0.0], [0.0, 4.158, 0.0], [-3.921, 4.158, 0.0], [-3.921, 0.0, 1.96], [0.0, 0.0, 1.96], [-5.881, 1.386, 1.96], [-1.96, 1.386, 1.96], [-1.96, 2.772, 3.921], [-5.881, 2.772, 3.921], [-3.921, 4.158, 3.921], [0.0, 4.158, 3.921], [-0.001, -0.003, 5.89], [-3.928, 0.0, 5.882], [-1.961, 1.385, 5.882], [-5.885, 1.391, 5.895], [-3.928, 4.153, 7.838], [-7.844, 4.164, 7.866], [-1.963, 2.771, 7.843], [-5.89, 2.767, 7.874], [-3.924, 5.525, 9.804], [-1.981, 1.389, 9.801], [-0.019, 5.554, 9.84], [-5.875, 1.372, 9.846], [-0.034, 4.17, 11.8], [-3.875, 4.242, 11.816], [-2.034, 2.692, 11.819], [-5.842, 2.719, 11.864], [-2.992, 0.74, 13.614], [-5.573, 4.485, 13.96], [-0.407, 2.511, 13.978], [-5.621, 1.684, 14.102], [-0.358, 5.315, 14.113], [-4.261, 5.473, 16.098], [-1.748, 1.52, 16.098], [-6.909, 3.494, 16.296], [-4.27, 2.68, 16.358], [-1.732, 4.313, 16.329], [-6.917, 0.723, 16.415], [-5.594, 1.711, 18.751], [-3.0, 3.522, 18.794], [-0.425, 5.269, 18.697], [-5.597, 4.482, 18.62], [-3.013, 0.737, 18.562], [-0.411, 2.508, 18.572], [-4.29, 5.435, 20.985], [-1.714, 1.64, 20.887], [-6.961, 3.456, 20.926], [-4.303, 2.653, 21.112], [-1.701, 4.426, 21.122], [-6.956, 0.685, 21.059]]}, "structure_relaxed_in_r2scan": {"lattice_angstrom": [[0.0, 5.545, 0.0], [-7.841, 0.0, 0.0], [1.259, -1.834, 39.714]], "species": ["Mg", "Mg", "Mg", "Au", "Au", "Au", "Au", "Au", "Mg", "Mg", "Mg", "Si", "Si", "Ge", "Ge", "Ge", "Si", "Ge", "Si", "Si", "Si", "Ge", "Ge", "Si", "Si", "Ge", "Ge", "Si", "Si", "Ge", "Ge", "Si", "Si", "Ge", "Ge", "Si", "Si", "Ge", "Ge", "Si", "Si", "Ge", "Ge", "Si", "Si", "Ge", "Ge", "Si", "Si", "Ge", "Ge", "Ge", "Ge", "Si", "Si", "Si", "Ge", "Si", "Ge", "Ge", "Ge", "Si", "Si", "Mg", "Mg", "Mg", "Au", "Au", "Au", "Au", "Au", "Mg", "Mg", "Mg", "Au", "Au", "Au", "Mg", "Mg", "Mg", "Au", "Au", "Au", "Mg", "Mg", "Mg"], "cartesian_positions_angstrom": [[-6.894, 0.704, -16.417], [-4.231, 2.683, -16.309], [-1.674, 4.348, -16.345], [-6.889, 3.462, -16.332], [-1.699, 1.55, -16.119], [-4.233, 5.493, -16.12], [-0.304, 5.331, -14.115], [-5.605, 1.644, -14.047], [-0.394, 2.52, -13.951], [-5.528, 4.46, -13.958], [-2.945, 0.727, -13.593], [-5.82, 2.755, -11.827], [-2.033, 2.699, -11.806], [-3.858, 4.267, -11.812], [-0.029, 4.174, -11.789], [-5.863, 1.38, -9.838], [-0.006, 5.565, -9.829], [-1.967, 1.4, -9.796], [-3.91, 5.533, -9.796], [-5.879, 2.773, -7.867], [-1.95, 2.779, -7.84], [-7.831, 4.167, -7.861], [-3.918, 4.157, -7.836], [-3.92, 0.003, -5.882], [0.006, 0.002, -5.888], [-5.879, 1.393, -5.893], [-1.954, 1.388, -5.882], [-1.96, 2.772, -3.921], [-5.881, 2.772, -3.921], [-3.921, 4.158, -3.921], [0.0, 4.158, -3.921], [0.0, 0.0, -1.96], [-3.921, 0.0, -1.96], [-1.96, 1.386, -1.96], [-5.881, 1.386, -1.96], [-5.881, 2.772, 0.0], [-1.96, 2.772, 0.0], [0.0, 4.158, 0.0], [-3.921, 4.158, 0.0], [-3.921, 0.0, 1.96], [0.0, 0.0, 1.96], [-5.881, 1.386, 1.96], [-1.96, 1.386, 1.96], [-1.96, 2.772, 3.921], [-5.881, 2.772, 3.921], [-3.921, 4.158, 3.921], [0.0, 4.158, 3.921], [-0.004, -0.003, 5.889], [-3.929, -0.0, 5.881], [-1.963, 1.385, 5.88], [-5.889, 1.388, 5.89], [-3.934, 4.148, 7.834], [-7.846, 4.159, 7.862], [-1.967, 2.771, 7.837], [-5.894, 2.766, 7.863], [-3.926, 5.52, 9.793], [-1.984, 1.388, 9.792], [-0.019, 5.558, 9.827], [-5.876, 1.372, 9.834], [-0.043, 4.158, 11.781], [-3.866, 4.254, 11.814], [-2.039, 2.689, 11.795], [-5.836, 2.739, 11.825], [-2.977, 0.734, 13.586], [-5.561, 4.473, 13.932], [-0.424, 2.531, 13.962], [-5.635, 1.663, 14.064], [-0.335, 5.35, 14.087], [-4.257, 5.458, 16.092], [-1.72, 1.511, 16.134], [-6.9, 3.525, 16.325], [-4.28, 2.655, 16.325], [-1.723, 4.318, 16.304], [-6.895, 0.746, 16.408], [-5.563, 1.73, 18.694], [-3.023, 3.521, 18.668], [-0.431, 5.26, 18.627], [-5.602, 4.498, 18.686], [-3.006, 0.733, 18.632], [-0.404, 2.506, 18.641], [-4.269, 5.446, 21.081], [-1.683, 1.635, 21.031], [-6.971, 3.446, 21.002], [-4.294, 2.656, 21.064], [-1.697, 4.422, 21.069], [-6.937, 0.675, 21.014]]}}, {"contact_face": "(100)", "contact_strains_percent": [3.8, -2.1], "area_angstrom2": 65.2, "formula": "Au22Ge39Mg24Si39", "electron_barrier_eV": 0.93, "hole_barrier_eV": 0.1, "interface_energy_J_per_m2": 0.86, "k_mesh": [4, 4, 1], "largest_force_eV_per_angstrom": 0.071, "relaxation_settled": true, "thickest_mixed_layer_angstrom": 0.0, "contact_atoms": 46, "contact_atoms_over_3.6_angstrom_from_the_semiconductors": 30, "structure_from_the_learned_potential": {"lattice_angstrom": [[3.921, 5.545, 0.0], [-7.841, 5.545, 0.0], [0.035, 0.011, 38.683]], "species": ["Au", "Au", "Au", "Au", "Au", "Au", "Mg", "Mg", "Mg", "Mg", "Mg", "Mg", "Au", "Au", "Si", "Ge", "Si", "Ge", "Si", "Ge", "Ge", "Si", "Si", "Ge", "Ge", "Si", "Si", "Ge", "Si", "Si", "Ge", "Ge", "Si", "Si", "Si", "Ge", "Ge", "Ge", "Si", "Si", "Si", "Ge", "Ge", "Ge", "Si", "Si", "Si", "Ge", "Ge", "Ge", "Si", "Si", "Si", "Ge", "Ge", "Ge", "Si", "Si", "Si", "Ge", "Ge", "Ge", "Si", "Si", "Si", "Ge", "Ge", "Ge", "Si", "Si", "Si", "Ge", "Ge", "Ge", "Ge", "Ge", "Si", "Si", "Ge", "Si", "Si", "Ge", "Ge", "Si", "Si", "Ge", "Ge", "Si", "Ge", "Si", "Ge", "Si", "Au", "Au", "Mg", "Mg", "Mg", "Mg", "Mg", "Mg", "Au", "Au", "Au", "Au", "Au", "Au", "Mg", "Mg", "Mg", "Mg", "Mg", "Mg", "Au", "Au", "Au", "Au", "Au", "Au", "Mg", "Mg", "Mg", "Mg", "Mg", "Mg"], "cartesian_positions_angstrom": [[-3.137, 8.612, -16.104], [-2.592, 4.016, -16.102], [-0.574, 6.804, -16.11], [2.076, 4.998, -16.112], [-5.155, 5.803, -16.083], [0.04, 2.073, -16.101], [-5.477, 8.26, -14.637], [-0.262, 4.383, -14.643], [-2.198, 1.696, -14.482], [-7.462, 5.37, -14.448], [-2.86, 6.326, -14.412], [-4.817, 3.536, -14.394], [-0.554, 6.53, -13.062], [-5.184, 6.148, -13.062], [-2.042, 2.767, -11.981], [-3.826, 9.717, -11.977], [-5.809, 8.273, -11.852], [-0.013, 4.162, -11.869], [-1.89, 8.225, -11.753], [-3.95, 4.259, -11.7], [1.962, 6.948, -9.935], [-3.914, 11.07, -9.937], [0.02, 5.514, -9.848], [-5.899, 6.961, -9.805], [-1.938, 6.908, -9.755], [-3.931, 5.591, -9.734], [-1.948, 2.744, -7.906], [-3.923, 9.73, -7.904], [-5.882, 8.331, -7.84], [-1.962, 8.331, -7.831], [0.003, 4.159, -7.854], [-3.905, 4.146, -7.823], [-3.914, 5.542, -5.873], [-7.84, 5.54, -5.906], [-0.003, 5.546, -5.89], [-1.961, 6.936, -5.877], [-5.875, 6.93, -5.885], [1.965, 6.934, -5.905], [-1.96, 8.317, -3.921], [-5.881, 8.317, -3.921], [-1.96, 2.772, -3.921], [-3.921, 4.158, -3.921], [-3.921, 9.703, -3.921], [0.0, 4.158, -3.921], [-3.921, 5.545, -1.96], [0.0, 0.0, -1.96], [0.0, 5.545, -1.96], [-1.96, 6.931, -1.96], [-5.881, 6.931, -1.96], [1.96, 6.931, -1.96], [-1.96, 8.317, 0.0], [-5.881, 8.317, 0.0], [-1.96, 2.772, 0.0], [-3.921, 4.158, 0.0], [-3.921, 9.703, 0.0], [0.0, 4.158, 0.0], [-3.921, 5.545, 1.96], [-7.841, 5.545, 1.96], [0.0, 5.545, 1.96], [-1.96, 6.931, 1.96], [-5.881, 6.931, 1.96], [1.96, 6.931, 1.96], [-1.96, 8.317, 3.921], [1.96, 2.772, 3.921], [-1.96, 2.772, 3.921], [-3.921, 4.158, 3.921], [-3.921, 9.703, 3.921], [0.0, 4.158, 3.921], [-3.919, 5.54, 5.873], [-7.846, 5.538, 5.907], [-0.008, 5.544, 5.891], [-1.966, 6.935, 5.877], [-5.881, 6.928, 5.884], [1.959, 6.932, 5.904], [-3.914, 4.141, 7.82], [-0.008, 4.154, 7.853], [-1.97, 8.326, 7.833], [-5.893, 8.327, 7.838], [-3.932, 9.723, 7.905], [-1.957, 2.738, 7.905], [-3.945, 5.585, 9.729], [-1.951, 6.9, 9.756], [-5.914, 6.95, 9.799], [0.006, 5.505, 9.85], [-3.927, 11.058, 9.94], [1.949, 6.937, 9.931], [-3.972, 4.248, 11.69], [-1.905, 8.208, 11.76], [-0.031, 4.147, 11.87], [-5.828, 8.257, 11.846], [-3.846, 9.701, 11.982], [-2.065, 2.756, 11.974], [-5.158, 6.15, 13.065], [-0.518, 6.535, 13.065], [-2.827, 6.34, 14.41], [-4.78, 3.545, 14.398], [-7.433, 5.374, 14.439], [-2.168, 1.704, 14.488], [-5.438, 8.277, 14.628], [-0.223, 4.397, 14.65], [-5.123, 5.817, 16.077], [0.074, 2.081, 16.094], [2.113, 5.008, 16.118], [-2.557, 4.032, 16.101], [-0.545, 6.816, 16.115], [-3.103, 8.625, 16.105], [-5.452, 8.171, 17.716], [-2.84, 6.323, 17.707], [-0.211, 4.461, 17.726], [-7.38, 5.38, 17.744], [-4.792, 3.555, 17.748], [-2.192, 1.727, 17.748], [2.073, 4.939, 19.34], [-3.17, 8.608, 19.341], [-0.566, 6.762, 19.34], [0.115, 2.154, 19.342], [-5.095, 5.884, 19.347], [-2.495, 4.04, 19.342], [-5.45, 8.174, 20.966], [-2.834, 6.324, 20.978], [-0.21, 4.463, 20.959], [-7.383, 5.378, 20.941], [-4.792, 3.551, 20.936], [-2.193, 1.724, 20.935]]}, "structure_relaxed_in_r2scan": {"lattice_angstrom": [[3.921, 5.545, 0.0], [-7.841, 5.545, 0.0], [0.043, 0.016, 38.545]], "species": ["Au", "Au", "Au", "Au", "Au", "Au", "Mg", "Mg", "Mg", "Mg", "Mg", "Mg", "Au", "Au", "Si", "Ge", "Si", "Ge", "Si", "Ge", "Ge", "Si", "Si", "Ge", "Ge", "Si", "Si", "Ge", "Si", "Si", "Ge", "Ge", "Si", "Si", "Si", "Ge", "Ge", "Ge", "Si", "Si", "Si", "Ge", "Ge", "Ge", "Si", "Si", "Si", "Ge", "Ge", "Ge", "Si", "Si", "Si", "Ge", "Ge", "Ge", "Si", "Si", "Si", "Ge", "Ge", "Ge", "Si", "Si", "Si", "Ge", "Ge", "Ge", "Si", "Si", "Si", "Ge", "Ge", "Ge", "Ge", "Ge", "Si", "Si", "Ge", "Si", "Si", "Ge", "Ge", "Si", "Si", "Ge", "Ge", "Si", "Ge", "Si", "Ge", "Si", "Au", "Au", "Mg", "Mg", "Mg", "Mg", "Mg", "Mg", "Au", "Au", "Au", "Au", "Au", "Au", "Mg", "Mg", "Mg", "Mg", "Mg", "Mg", "Au", "Au", "Au", "Au", "Au", "Au", "Mg", "Mg", "Mg", "Mg", "Mg", "Mg"], "cartesian_positions_angstrom": [[-3.16, 8.614, -16.078], [-2.601, 4.004, -16.083], [-0.57, 6.772, -16.104], [2.036, 4.984, -16.128], [-5.183, 5.814, -16.076], [0.055, 2.081, -16.108], [-5.481, 8.259, -14.604], [-0.282, 4.372, -14.608], [-2.206, 1.692, -14.468], [-7.48, 5.364, -14.446], [-2.888, 6.304, -14.417], [-4.83, 3.529, -14.391], [-0.627, 6.553, -13.029], [-5.186, 6.136, -13.007], [-2.033, 2.765, -11.971], [-3.821, 9.72, -11.973], [-5.81, 8.293, -11.823], [-0.012, 4.166, -11.855], [-1.88, 8.259, -11.694], [-3.94, 4.246, -11.678], [1.962, 6.944, -9.918], [-3.906, 11.074, -9.915], [0.031, 5.508, -9.822], [-5.899, 6.962, -9.785], [-1.931, 6.9, -9.732], [-3.925, 5.593, -9.719], [-1.947, 2.749, -7.898], [-3.918, 9.726, -7.898], [-5.879, 8.336, -7.828], [-1.956, 8.331, -7.821], [0.005, 4.153, -7.844], [-3.903, 4.148, -7.818], [-3.912, 5.541, -5.87], [-7.84, 5.538, -5.903], [-0.001, 5.547, -5.886], [-1.96, 6.938, -5.872], [-5.875, 6.928, -5.883], [1.966, 6.936, -5.904], [-1.96, 8.317, -3.921], [-5.881, 8.317, -3.921], [-1.96, 2.772, -3.921], [-3.921, 4.158, -3.921], [-3.921, 9.703, -3.921], [0.0, 4.158, -3.921], [-3.921, 5.545, -1.96], [0.0, 0.0, -1.96], [0.0, 5.545, -1.96], [-1.96, 6.931, -1.96], [-5.881, 6.931, -1.96], [1.96, 6.931, -1.96], [-1.96, 8.317, 0.0], [-5.881, 8.317, 0.0], [-1.96, 2.772, 0.0], [-3.921, 4.158, 0.0], [-3.921, 9.703, 0.0], [0.0, 4.158, 0.0], [-3.921, 5.545, 1.96], [-7.841, 5.545, 1.96], [0.0, 5.545, 1.96], [-1.96, 6.931, 1.96], [-5.881, 6.931, 1.96], [1.96, 6.931, 1.96], [-1.96, 8.317, 3.921], [1.96, 2.772, 3.921], [-1.96, 2.772, 3.921], [-3.921, 4.158, 3.921], [-3.921, 9.703, 3.921], [0.0, 4.158, 3.921], [-3.915, 5.539, 5.873], [-7.843, 5.536, 5.907], [-0.005, 5.544, 5.89], [-1.963, 6.938, 5.875], [-5.877, 6.928, 5.886], [1.963, 6.934, 5.906], [-3.908, 4.146, 7.824], [0.001, 4.151, 7.852], [-1.96, 8.327, 7.83], [-5.883, 8.332, 7.836], [-3.922, 9.723, 7.906], [-1.951, 2.745, 7.904], [-3.93, 5.59, 9.727], [-1.935, 6.896, 9.745], [-5.905, 6.96, 9.797], [0.026, 5.501, 9.836], [-3.911, 11.068, 9.927], [1.958, 6.939, 9.926], [-3.947, 4.239, 11.685], [-1.885, 8.248, 11.716], [-0.018, 4.163, 11.877], [-5.815, 8.29, 11.839], [-3.825, 9.716, 11.991], [-2.043, 2.759, 11.982], [-5.159, 6.142, 13.022], [-0.593, 6.568, 13.056], [-2.852, 6.319, 14.443], [-4.787, 3.54, 14.416], [-7.447, 5.372, 14.466], [-2.174, 1.704, 14.499], [-5.442, 8.27, 14.627], [-0.241, 4.393, 14.639], [-5.145, 5.828, 16.1], [0.09, 2.093, 16.132], [2.075, 4.995, 16.164], [-2.56, 4.022, 16.116], [-0.534, 6.789, 16.143], [-3.117, 8.632, 16.108], [-5.449, 8.169, 17.707], [-2.841, 6.325, 17.692], [-0.227, 4.448, 17.719], [-7.386, 5.378, 17.723], [-4.8, 3.545, 17.728], [-2.196, 1.726, 17.729], [2.073, 4.936, 19.294], [-3.181, 8.621, 19.294], [-0.568, 6.759, 19.295], [0.107, 2.145, 19.294], [-5.085, 5.87, 19.299], [-2.512, 4.028, 19.295], [-5.447, 8.174, 20.877], [-2.835, 6.325, 20.897], [-0.224, 4.45, 20.87], [-7.387, 5.376, 20.863], [-4.798, 3.542, 20.862], [-2.194, 1.727, 20.859]]}}, {"contact_face": "(110)", "contact_strains_percent": [3.8, 3.8], "area_angstrom2": 65.2, "formula": "Au24Ge39Mg26Si39", "electron_barrier_eV": 0.72, "hole_barrier_eV": 0.31, "interface_energy_J_per_m2": 0.92, "k_mesh": [4, 4, 1], "largest_force_eV_per_angstrom": 0.046, "relaxation_settled": true, "thickest_mixed_layer_angstrom": 0.0, "contact_atoms": 50, "contact_atoms_over_3.6_angstrom_from_the_semiconductors": 32, "structure_from_the_learned_potential": {"lattice_angstrom": [[3.921, 5.545, 0.0], [-7.841, 5.545, 0.0], [-3.932, 1.369, 39.749]], "species": ["Mg", "Mg", "Mg", "Mg", "Au", "Au", "Au", "Au", "Au", "Au", "Au", "Au", "Mg", "Mg", "Mg", "Mg", "Mg", "Si", "Ge", "Si", "Ge", "Ge", "Si", "Ge", "Ge", "Si", "Si", "Ge", "Si", "Si", "Si", "Ge", "Si", "Ge", "Ge", "Si", "Si", "Si", "Ge", "Ge", "Ge", "Si", "Si", "Si", "Ge", "Ge", "Ge", "Si", "Si", "Si", "Ge", "Ge", "Ge", "Si", "Si", "Si", "Ge", "Ge", "Ge", "Si", "Si", "Si", "Ge", "Ge", "Ge", "Si", "Si", "Si", "Ge", "Ge", "Ge", "Si", "Si", "Si", "Ge", "Ge", "Ge", "Ge", "Ge", "Si", "Ge", "Si", "Si", "Si", "Ge", "Si", "Si", "Ge", "Ge", "Si", "Ge", "Ge", "Si", "Ge", "Si", "Mg", "Mg", "Mg", "Mg", "Mg", "Au", "Au", "Au", "Au", "Au", "Au", "Au", "Au", "Mg", "Mg", "Mg", "Mg", "Au", "Au", "Au", "Au", "Mg", "Mg", "Mg", "Mg", "Au", "Au", "Au", "Au", "Mg", "Mg", "Mg", "Mg"], "cartesian_positions_angstrom": [[1.691, 6.306, -16.582], [-2.215, 9.152, -16.56], [-0.268, 3.562, -16.532], [-4.142, 6.404, -16.432], [-1.195, 6.333, -16.461], [-7.218, 6.392, -16.457], [-3.151, 3.538, -16.426], [-5.16, 9.111, -16.376], [-4.978, 4.846, -14.371], [0.726, 4.946, -14.355], [-1.236, 1.992, -14.315], [-2.653, 7.646, -14.271], [-6.225, 7.689, -14.264], [-4.085, 10.476, -14.239], [-2.09, 4.867, -14.169], [-0.012, 7.612, -14.128], [-4.234, 6.597, -12.422], [-1.845, 2.691, -11.981], [0.006, 4.288, -11.919], [-2.053, 8.306, -11.88], [-3.897, 4.03, -11.802], [-3.921, 9.839, -11.709], [1.952, 2.882, -11.683], [-1.966, 6.909, -9.867], [1.987, 6.955, -9.889], [0.019, 5.571, -9.878], [-3.924, 5.482, -9.797], [-5.879, 6.949, -9.759], [-3.906, 11.12, -9.742], [-1.982, 8.286, -7.875], [-1.942, 2.776, -7.9], [0.018, 4.179, -7.892], [-5.862, 8.328, -7.813], [-3.91, 9.716, -7.808], [-3.928, 4.114, -7.824], [-3.921, 5.538, -5.884], [-7.841, 5.555, -5.862], [0.007, 5.541, -5.902], [-1.957, 6.923, -5.892], [-5.877, 6.93, -5.868], [1.964, 6.945, -5.908], [-1.96, 8.317, -3.921], [-5.881, 8.317, -3.921], [-1.96, 2.772, -3.921], [-3.921, 4.158, -3.921], [-3.921, 9.703, -3.921], [0.0, 4.158, -3.921], [-3.921, 5.545, -1.96], [0.0, 0.0, -1.96], [0.0, 5.545, -1.96], [-1.96, 6.931, -1.96], [-5.881, 6.931, -1.96], [1.96, 6.931, -1.96], [-1.96, 8.317, 0.0], [-5.881, 8.317, 0.0], [-1.96, 2.772, 0.0], [-3.921, 4.158, 0.0], [-3.921, 9.703, 0.0], [0.0, 4.158, 0.0], [-3.921, 5.545, 1.96], [-7.841, 5.545, 1.96], [0.0, 5.545, 1.96], [-1.96, 6.931, 1.96], [-5.881, 6.931, 1.96], [1.96, 6.931, 1.96], [-1.96, 8.317, 3.921], [1.96, 2.772, 3.921], [-1.96, 2.772, 3.921], [-3.921, 4.158, 3.921], [-3.921, 9.703, 3.921], [0.0, 4.158, 3.921], [-3.925, 5.554, 5.862], [-7.84, 5.54, 5.903], [-0.005, 5.537, 5.885], [-1.961, 6.928, 5.866], [-5.882, 6.944, 5.908], [1.959, 6.922, 5.892], [-0.017, 4.11, 7.824], [-3.92, 4.166, 7.806], [-1.951, 8.324, 7.811], [-3.912, 9.72, 7.893], [-5.872, 8.316, 7.902], [-1.992, 2.738, 7.878], [-3.921, 5.569, 9.738], [-1.974, 6.94, 9.753], [-0.018, 5.477, 9.798], [-3.916, 11.11, 9.88], [1.941, 6.902, 9.869], [-5.869, 6.948, 9.891], [-1.986, 8.415, 11.674], [-3.936, 4.278, 11.698], [0.005, 4.022, 11.806], [-2.067, 2.749, 11.887], [-3.929, 9.822, 11.918], [-5.782, 8.231, 11.984], [-0.326, 6.59, 12.424], [-0.037, 2.061, 14.143], [1.803, 4.86, 14.186], [-4.122, 4.927, 14.219], [-2.32, 7.687, 14.26], [-2.68, 2.092, 14.284], [-5.178, 7.539, 14.316], [-3.222, 10.484, 14.353], [-1.078, 4.843, 14.377], [-1.237, 9.098, 16.366], [-3.305, 6.36, 16.432], [0.757, 3.524, 16.441], [2.716, 6.32, 16.474], [-0.23, 6.385, 16.446], [-4.2, 9.089, 16.533], [-2.222, 3.59, 16.569], [-6.16, 6.291, 16.58], [0.684, 7.706, 18.778], [-3.238, 10.482, 18.801], [-1.21, 4.986, 18.756], [-5.185, 7.735, 18.806], [1.687, 4.962, 18.739], [-2.234, 7.719, 18.694], [-0.279, 2.191, 18.73], [-4.197, 4.937, 18.708], [2.705, 6.377, 21.0], [-1.266, 9.118, 20.941], [0.684, 3.55, 20.985], [-3.243, 6.326, 20.938], [-4.204, 9.116, 21.038], [-0.277, 6.328, 21.032], [-6.164, 6.338, 21.045], [-2.229, 3.574, 21.024]]}, "structure_relaxed_in_r2scan": {"lattice_angstrom": [[3.921, 5.545, 0.0], [-7.841, 5.545, 0.0], [-4.12, 1.504, 39.635]], "species": ["Mg", "Mg", "Mg", "Mg", "Au", "Au", "Au", "Au", "Au", "Au", "Au", "Au", "Mg", "Mg", "Mg", "Mg", "Mg", "Si", "Ge", "Si", "Ge", "Ge", "Si", "Ge", "Ge", "Si", "Si", "Ge", "Si", "Si", "Si", "Ge", "Si", "Ge", "Ge", "Si", "Si", "Si", "Ge", "Ge", "Ge", "Si", "Si", "Si", "Ge", "Ge", "Ge", "Si", "Si", "Si", "Ge", "Ge", "Ge", "Si", "Si", "Si", "Ge", "Ge", "Ge", "Si", "Si", "Si", "Ge", "Ge", "Ge", "Si", "Si", "Si", "Ge", "Ge", "Ge", "Si", "Si", "Si", "Ge", "Ge", "Ge", "Ge", "Ge", "Si", "Ge", "Si", "Si", "Si", "Ge", "Si", "Si", "Ge", "Ge", "Si", "Ge", "Ge", "Si", "Ge", "Si", "Mg", "Mg", "Mg", "Mg", "Mg", "Au", "Au", "Au", "Au", "Au", "Au", "Au", "Au", "Mg", "Mg", "Mg", "Mg", "Au", "Au", "Au", "Au", "Mg", "Mg", "Mg", "Mg", "Au", "Au", "Au", "Au", "Mg", "Mg", "Mg", "Mg"], "cartesian_positions_angstrom": [[1.724, 6.294, -16.527], [-2.209, 9.131, -16.531], [-0.24, 3.544, -16.463], [-4.124, 6.431, -16.379], [-1.204, 6.354, -16.438], [-7.226, 6.39, -16.458], [-3.137, 3.578, -16.432], [-5.202, 9.137, -16.416], [-5.014, 4.838, -14.36], [0.753, 4.99, -14.284], [-1.204, 1.99, -14.253], [-2.612, 7.602, -14.211], [-6.203, 7.698, -14.288], [-4.061, 10.458, -14.263], [-2.073, 4.869, -14.167], [0.014, 7.648, -14.155], [-4.27, 6.594, -12.425], [-1.864, 2.708, -11.937], [-0.022, 4.284, -11.888], [-2.075, 8.333, -11.852], [-3.916, 4.03, -11.794], [-3.954, 9.844, -11.732], [1.916, 2.888, -11.696], [-1.983, 6.922, -9.856], [1.966, 6.948, -9.873], [-0.007, 5.575, -9.856], [-3.93, 5.484, -9.774], [-5.892, 6.95, -9.767], [-3.92, 11.114, -9.75], [-1.99, 8.3, -7.867], [-1.953, 2.778, -7.892], [0.009, 4.173, -7.888], [-5.865, 8.329, -7.82], [-3.92, 9.724, -7.813], [-3.935, 4.124, -7.815], [-3.927, 5.546, -5.874], [-7.842, 5.554, -5.863], [0.004, 5.539, -5.9], [-1.959, 6.928, -5.893], [-5.883, 6.938, -5.872], [1.961, 6.944, -5.906], [-1.96, 8.317, -3.921], [-5.881, 8.317, -3.921], [-1.96, 2.772, -3.921], [-3.921, 4.158, -3.921], [-3.921, 9.703, -3.921], [0.0, 4.158, -3.921], [-3.921, 5.545, -1.96], [0.0, 0.0, -1.96], [0.0, 5.545, -1.96], [-1.96, 6.931, -1.96], [-5.881, 6.931, -1.96], [1.96, 6.931, -1.96], [-1.96, 8.317, 0.0], [-5.881, 8.317, 0.0], [-1.96, 2.772, 0.0], [-3.921, 4.158, 0.0], [-3.921, 9.703, 0.0], [0.0, 4.158, 0.0], [-3.921, 5.545, 1.96], [-7.841, 5.545, 1.96], [0.0, 5.545, 1.96], [-1.96, 6.931, 1.96], [-5.881, 6.931, 1.96], [1.96, 6.931, 1.96], [-1.96, 8.317, 3.921], [1.96, 2.772, 3.921], [-1.96, 2.772, 3.921], [-3.921, 4.158, 3.921], [-3.921, 9.703, 3.921], [0.0, 4.158, 3.921], [-3.922, 5.544, 5.868], [-7.836, 5.53, 5.907], [-0.006, 5.537, 5.881], [-1.963, 6.93, 5.868], [-5.879, 6.937, 5.905], [1.963, 6.919, 5.892], [-0.012, 4.108, 7.822], [-3.919, 4.162, 7.816], [-1.944, 8.31, 7.82], [-3.908, 9.703, 7.896], [-5.871, 8.307, 7.896], [-1.987, 2.738, 7.872], [-3.915, 5.546, 9.756], [-1.964, 6.923, 9.763], [0.0, 5.463, 9.786], [-3.915, 11.1, 9.87], [1.948, 6.901, 9.864], [-5.864, 6.932, 9.881], [-1.992, 8.401, 11.682], [-3.946, 4.267, 11.739], [0.011, 4.003, 11.811], [-2.065, 2.756, 11.863], [-3.919, 9.799, 11.906], [-5.775, 8.228, 11.954], [-0.354, 6.569, 12.449], [0.006, 2.1, 14.179], [1.821, 4.857, 14.197], [-4.072, 4.902, 14.262], [-2.3, 7.695, 14.293], [-2.618, 2.042, 14.234], [-5.13, 7.515, 14.272], [-3.2, 10.519, 14.311], [-1.103, 4.809, 14.372], [-1.292, 9.137, 16.425], [-3.371, 6.404, 16.457], [0.768, 3.579, 16.478], [2.721, 6.336, 16.465], [-0.238, 6.424, 16.391], [-4.205, 9.106, 16.493], [-2.251, 3.605, 16.548], [-6.17, 6.305, 16.56], [0.687, 7.692, 18.704], [-3.219, 10.46, 18.718], [-1.157, 5.003, 18.661], [-5.2, 7.765, 18.729], [1.709, 4.994, 18.746], [-2.242, 7.711, 18.684], [-0.298, 2.192, 18.706], [-4.185, 4.95, 18.696], [2.748, 6.392, 21.015], [-1.317, 9.168, 20.921], [0.721, 3.493, 20.946], [-3.264, 6.341, 20.958], [-4.238, 9.145, 20.964], [-0.317, 6.362, 20.964], [-6.168, 6.36, 20.951], [-2.249, 3.606, 20.947]]}}, {"contact_face": "(100)", "contact_strains_percent": [6.2, -4.3], "area_angstrom2": 87.0, "formula": "Au31Ge52Mg32Si52", "electron_barrier_eV": 0.9, "hole_barrier_eV": 0.14, "interface_energy_J_per_m2": 0.88, "k_mesh": [4, 2, 1], "largest_force_eV_per_angstrom": 0.042, "relaxation_settled": true, "thickest_mixed_layer_angstrom": 0.0, "contact_atoms": 63, "contact_atoms_over_3.6_angstrom_from_the_semiconductors": 40, "structure_from_the_learned_potential": {"lattice_angstrom": [[3.921, 5.545, 0.0], [-11.762, 5.545, 0.0], [4.643, -4.35, 38.983]], "species": ["Au", "Au", "Au", "Au", "Au", "Au", "Au", "Au", "Mg", "Mg", "Mg", "Mg", "Mg", "Mg", "Mg", "Mg", "Au", "Au", "Au", "Ge", "Si", "Ge", "Si", "Si", "Si", "Ge", "Ge", "Si", "Ge", "Si", "Ge", "Ge", "Si", "Ge", "Si", "Si", "Ge", "Si", "Si", "Ge", "Si", "Ge", "Ge", "Si", "Si", "Si", "Si", "Ge", "Ge", "Ge", "Ge", "Si", "Si", "Si", "Si", "Ge", "Ge", "Ge", "Ge", "Si", "Si", "Si", "Si", "Ge", "Ge", "Ge", "Ge", "Si", "Si", "Si", "Si", "Ge", "Ge", "Ge", "Ge", "Si", "Si", "Si", "Si", "Ge", "Ge", "Ge", "Ge", "Si", "Si", "Si", "Si", "Ge", "Ge", "Ge", "Ge", "Si", "Si", "Si", "Si", "Ge", "Ge", "Ge", "Ge", "Ge", "Ge", "Ge", "Si", "Si", "Si", "Ge", "Si", "Si", "Ge", "Si", "Si", "Ge", "Ge", "Ge", "Si", "Ge", "Si", "Ge", "Ge", "Si", "Si", "Si", "Ge", "Au", "Au", "Au", "Au", "Mg", "Mg", "Mg", "Mg", "Mg", "Mg", "Mg", "Mg", "Au", "Au", "Au", "Au", "Au", "Au", "Au", "Au", "Mg", "Mg", "Mg", "Mg", "Mg", "Mg", "Mg", "Mg", "Au", "Au", "Au", "Au", "Au", "Au", "Au", "Au", "Mg", "Mg", "Mg", "Mg", "Mg", "Mg", "Mg", "Mg"], "cartesian_positions_angstrom": [[-8.146, 7.11, -16.213], [-3.169, 2.943, -16.18], [-6.247, 9.851, -16.153], [-1.307, 5.569, -16.148], [-5.648, 5.049, -16.136], [-0.759, 0.819, -16.125], [-3.726, 7.672, -16.161], [1.171, 3.588, -16.105], [-7.906, 4.567, -14.685], [-5.417, 2.659, -14.66], [-5.902, 7.437, -14.592], [0.892, 6.035, -14.562], [-3.524, 5.33, -14.466], [-8.388, 9.421, -14.456], [-10.305, 6.728, -14.479], [-1.028, 3.299, -14.434], [-0.844, 0.822, -13.106], [-8.011, 6.706, -13.094], [-1.308, 6.094, -13.063], [-3.809, 4.133, -11.98], [-6.008, 8.337, -11.964], [-7.844, 4.162, -11.927], [-9.733, 8.28, -11.88], [-1.887, 8.246, -11.868], [-1.883, 2.63, -11.745], [0.013, 4.171, -11.781], [-7.884, 9.874, -11.694], [-3.917, 5.509, -9.952], [-5.877, 6.946, -9.941], [-7.834, 5.523, -9.895], [-9.78, 6.96, -9.826], [-1.962, 6.922, -9.83], [0.007, 5.53, -9.784], [-1.967, 1.384, -9.708], [-11.752, 5.601, -9.698], [-5.86, 8.276, -7.903], [-3.94, 4.194, -7.903], [-1.964, 8.317, -7.866], [-9.781, 8.316, -7.845], [-7.841, 4.159, -7.888], [-1.983, 2.806, -7.806], [0.008, 4.15, -7.822], [-7.806, 9.683, -7.809], [-7.837, 5.531, -5.902], [-3.925, 5.543, -5.902], [0.01, 0.001, -5.87], [-0.001, 5.549, -5.874], [-5.877, 6.932, -5.9], [-1.961, 6.938, -5.891], [-9.789, 6.928, -5.882], [-1.96, 1.388, -5.871], [-5.881, 8.317, -3.921], [-5.881, 2.772, -3.921], [1.96, 2.772, -3.921], [-1.96, 2.772, -3.921], [-7.841, 4.158, -3.921], [-3.921, 4.158, -3.921], [-7.841, 9.703, -3.921], [0.0, 4.158, -3.921], [-7.841, 5.545, -1.96], [-3.921, 5.545, -1.96], [0.0, 0.0, -1.96], [0.0, 5.545, -1.96], [-5.881, 6.931, -1.96], [-1.96, 6.931, -1.96], [-9.802, 6.931, -1.96], [-1.96, 1.386, -1.96], [-5.881, 8.317, 0.0], [-5.881, 2.772, 0.0], [1.96, 2.772, 0.0], [-1.96, 2.772, 0.0], [-7.841, 4.158, 0.0], [-3.921, 4.158, 0.0], [-7.841, 9.703, 0.0], [0.0, 4.158, 0.0], [-7.841, 5.545, 1.96], [-3.921, 5.545, 1.96], [0.0, 0.0, 1.96], [0.0, 5.545, 1.96], [-5.881, 6.931, 1.96], [-1.96, 6.931, 1.96], [-9.802, 6.931, 1.96], [-1.96, 1.386, 1.96], [-5.881, 8.317, 3.921], [-5.881, 2.772, 3.921], [1.96, 2.772, 3.921], [-1.96, 2.772, 3.921], [-7.841, 4.158, 3.921], [-3.921, 4.158, 3.921], [-7.841, 9.703, 3.921], [0.0, 4.158, 3.921], [-7.837, 5.547, 5.88], [-3.926, 5.529, 5.913], [0.003, -0.002, 5.879], [-0.014, 5.549, 5.876], [-5.871, 6.931, 5.895], [-1.971, 6.936, 5.893], [-9.799, 6.932, 5.881], [-1.967, 1.383, 5.875], [-7.817, 9.679, 7.826], [-0.022, 4.156, 7.83], [-7.836, 4.168, 7.845], [-9.812, 8.334, 7.832], [-1.987, 2.774, 7.829], [-1.973, 8.303, 7.875], [-3.942, 4.17, 7.919], [-5.854, 8.294, 7.884], [-7.823, 11.087, 9.76], [-1.967, 1.33, 9.733], [-7.846, 5.611, 9.773], [-0.022, 5.516, 9.809], [-9.824, 6.983, 9.805], [-1.993, 6.909, 9.845], [-5.862, 6.96, 9.904], [-3.937, 5.475, 9.978], [-7.895, 9.823, 11.803], [-1.905, 2.563, 11.779], [-7.868, 4.363, 11.82], [-0.057, 4.162, 11.822], [-1.977, 8.274, 11.86], [-9.784, 8.273, 11.879], [-5.904, 8.35, 11.924], [-3.834, 4.064, 12.02], [-8.393, 6.601, 13.166], [-1.554, 5.901, 13.172], [-1.045, 0.714, 13.198], [-3.975, 7.496, 13.381], [-8.633, 9.268, 14.548], [-1.278, 3.13, 14.546], [0.654, 5.849, 14.643], [-10.59, 6.546, 14.647], [-3.798, 5.086, 14.665], [-6.243, 7.159, 14.706], [-8.155, 4.422, 14.748], [-1.686, 7.992, 14.837], [0.927, 3.424, 16.204], [-1.047, 0.601, 16.26], [-6.488, 9.65, 16.275], [-3.388, 2.762, 16.288], [-5.943, 4.789, 16.34], [-1.528, 5.361, 16.302], [-8.43, 6.951, 16.302], [-4.0, 7.566, 16.343], [-10.619, 6.527, 17.926], [-1.23, 3.031, 17.941], [-3.717, 5.153, 17.945], [-6.211, 7.226, 17.937], [-8.665, 9.312, 17.925], [0.674, 5.84, 17.916], [-1.76, 7.882, 17.927], [-8.185, 4.46, 17.923], [-6.442, 9.632, 19.565], [-1.054, 0.606, 19.585], [-3.484, 2.709, 19.523], [-5.951, 4.788, 19.521], [-8.394, 6.886, 19.556], [0.937, 3.426, 19.579], [-1.526, 5.489, 19.596], [-3.994, 7.577, 19.543], [-10.593, 6.517, 21.159], [-1.292, 3.074, 21.165], [-3.78, 5.154, 21.178], [-6.189, 7.218, 21.211], [-8.623, 9.288, 21.211], [0.672, 5.829, 21.207], [-1.788, 7.919, 21.176], [-8.116, 4.432, 21.172]]}, "structure_relaxed_in_r2scan": {"lattice_angstrom": [[3.921, 5.545, 0.0], [-11.762, 5.545, 0.0], [4.652, -4.335, 38.95]], "species": ["Au", "Au", "Au", "Au", "Au", "Au", "Au", "Au", "Mg", "Mg", "Mg", "Mg", "Mg", "Mg", "Mg", "Mg", "Au", "Au", "Au", "Ge", "Si", "Ge", "Si", "Si", "Si", "Ge", "Ge", "Si", "Ge", "Si", "Ge", "Ge", "Si", "Ge", "Si", "Si", "Ge", "Si", "Si", "Ge", "Si", "Ge", "Ge", "Si", "Si", "Si", "Si", "Ge", "Ge", "Ge", "Ge", "Si", "Si", "Si", "Si", "Ge", "Ge", "Ge", "Ge", "Si", "Si", "Si", "Si", "Ge", "Ge", "Ge", "Ge", "Si", "Si", "Si", "Si", "Ge", "Ge", "Ge", "Ge", "Si", "Si", "Si", "Si", "Ge", "Ge", "Ge", "Ge", "Si", "Si", "Si", "Si", "Ge", "Ge", "Ge", "Ge", "Si", "Si", "Si", "Si", "Ge", "Ge", "Ge", "Ge", "Ge", "Ge", "Ge", "Si", "Si", "Si", "Ge", "Si", "Si", "Ge", "Si", "Si", "Ge", "Ge", "Ge", "Si", "Ge", "Si", "Ge", "Ge", "Si", "Si", "Si", "Ge", "Au", "Au", "Au", "Au", "Mg", "Mg", "Mg", "Mg", "Mg", "Mg", "Mg", "Mg", "Au", "Au", "Au", "Au", "Au", "Au", "Au", "Au", "Mg", "Mg", "Mg", "Mg", "Mg", "Mg", "Mg", "Mg", "Au", "Au", "Au", "Au", "Au", "Au", "Au", "Au", "Mg", "Mg", "Mg", "Mg", "Mg", "Mg", "Mg", "Mg"], "cartesian_positions_angstrom": [[-8.124, 7.073, -16.207], [-3.198, 2.952, -16.156], [-6.236, 9.872, -16.145], [-1.356, 5.579, -16.153], [-5.673, 5.077, -16.142], [-0.776, 0.83, -16.125], [-3.723, 7.637, -16.183], [1.166, 3.571, -16.06], [-7.906, 4.557, -14.664], [-5.443, 2.65, -14.652], [-5.885, 7.457, -14.582], [0.862, 6.04, -14.576], [-3.543, 5.323, -14.454], [-8.368, 9.41, -14.45], [-10.308, 6.705, -14.478], [-1.054, 3.291, -14.436], [-0.883, 0.818, -13.074], [-8.026, 6.741, -13.087], [-1.297, 6.095, -13.001], [-3.809, 4.145, -11.975], [-6.014, 8.344, -11.945], [-7.844, 4.173, -11.924], [-9.704, 8.298, -11.843], [-1.886, 8.266, -11.843], [-1.896, 2.642, -11.716], [-0.0, 4.142, -11.767], [-7.87, 9.877, -11.673], [-3.907, 5.518, -9.929], [-5.881, 6.937, -9.922], [-7.825, 5.51, -9.87], [-9.769, 6.956, -9.807], [-1.964, 6.928, -9.812], [0.01, 5.528, -9.774], [-1.969, 1.371, -9.698], [-11.739, 5.607, -9.679], [-5.856, 8.279, -7.896], [-3.936, 4.197, -7.895], [-1.956, 8.323, -7.853], [-9.774, 8.324, -7.837], [-7.837, 4.156, -7.876], [-1.984, 2.804, -7.803], [0.009, 4.143, -7.824], [-7.799, 9.685, -7.805], [-7.835, 5.534, -5.897], [-3.924, 5.544, -5.898], [0.014, 0.001, -5.869], [0.001, 5.545, -5.876], [-5.874, 6.933, -5.898], [-1.959, 6.937, -5.889], [-9.787, 6.933, -5.882], [-1.958, 1.387, -5.872], [-5.881, 8.317, -3.921], [-5.881, 2.772, -3.921], [1.96, 2.772, -3.921], [-1.96, 2.772, -3.921], [-7.841, 4.158, -3.921], [-3.921, 4.158, -3.921], [-7.841, 9.703, -3.921], [0.0, 4.158, -3.921], [-7.841, 5.545, -1.96], [-3.921, 5.545, -1.96], [0.0, 0.0, -1.96], [0.0, 5.545, -1.96], [-5.881, 6.931, -1.96], [-1.96, 6.931, -1.96], [-9.802, 6.931, -1.96], [-1.96, 1.386, -1.96], [-5.881, 8.317, 0.0], [-5.881, 2.772, 0.0], [1.96, 2.772, 0.0], [-1.96, 2.772, 0.0], [-7.841, 4.158, 0.0], [-3.921, 4.158, 0.0], [-7.841, 9.703, 0.0], [0.0, 4.158, 0.0], [-7.841, 5.545, 1.96], [-3.921, 5.545, 1.96], [0.0, 0.0, 1.96], [0.0, 5.545, 1.96], [-5.881, 6.931, 1.96], [-1.96, 6.931, 1.96], [-9.802, 6.931, 1.96], [-1.96, 1.386, 1.96], [-5.881, 8.317, 3.921], [-5.881, 2.772, 3.921], [1.96, 2.772, 3.921], [-1.96, 2.772, 3.921], [-7.841, 4.158, 3.921], [-3.921, 4.158, 3.921], [-7.841, 9.703, 3.921], [0.0, 4.158, 3.921], [-7.836, 5.546, 5.878], [-3.925, 5.527, 5.908], [0.005, -0.006, 5.882], [-0.011, 5.545, 5.878], [-5.869, 6.93, 5.892], [-1.969, 6.932, 5.886], [-9.798, 6.932, 5.879], [-1.965, 1.382, 5.875], [-7.812, 9.673, 7.828], [-0.017, 4.154, 7.831], [-7.833, 4.163, 7.838], [-9.807, 8.334, 7.824], [-1.98, 2.77, 7.826], [-1.968, 8.305, 7.857], [-3.936, 4.164, 7.908], [-5.85, 8.291, 7.875], [-7.813, 11.083, 9.752], [-1.961, 1.327, 9.73], [-7.831, 5.602, 9.755], [-0.012, 5.52, 9.799], [-9.82, 6.974, 9.789], [-1.989, 6.915, 9.825], [-5.853, 6.951, 9.89], [-3.919, 5.472, 9.95], [-7.879, 9.819, 11.8], [-1.898, 2.584, 11.761], [-7.865, 4.38, 11.827], [-0.05, 4.16, 11.81], [-1.969, 8.289, 11.835], [-9.76, 8.297, 11.832], [-5.882, 8.366, 11.897], [-3.817, 4.075, 12.018], [-8.456, 6.622, 13.171], [-1.576, 5.865, 13.16], [-1.056, 0.723, 13.177], [-3.948, 7.508, 13.344], [-8.622, 9.258, 14.556], [-1.304, 3.137, 14.576], [0.635, 5.857, 14.658], [-10.598, 6.53, 14.705], [-3.823, 5.084, 14.662], [-6.232, 7.173, 14.673], [-8.128, 4.413, 14.746], [-1.684, 8.016, 14.822], [0.93, 3.445, 16.188], [-1.062, 0.584, 16.284], [-6.47, 9.638, 16.263], [-3.407, 2.717, 16.314], [-5.947, 4.844, 16.349], [-1.572, 5.424, 16.297], [-8.386, 6.932, 16.329], [-3.981, 7.491, 16.304], [-10.603, 6.524, 17.898], [-1.224, 3.067, 17.912], [-3.723, 5.148, 17.952], [-6.165, 7.236, 17.939], [-8.653, 9.302, 17.909], [0.637, 5.82, 17.904], [-1.796, 7.899, 17.927], [-8.176, 4.425, 17.911], [-6.433, 9.621, 19.555], [-1.062, 0.633, 19.517], [-3.484, 2.699, 19.491], [-5.958, 4.791, 19.502], [-8.383, 6.882, 19.528], [0.942, 3.417, 19.579], [-1.542, 5.509, 19.609], [-3.984, 7.564, 19.63], [-10.609, 6.513, 21.126], [-1.293, 3.085, 21.141], [-3.787, 5.131, 21.191], [-6.209, 7.212, 21.222], [-8.62, 9.312, 21.189], [0.686, 5.818, 21.186], [-1.759, 7.945, 21.186], [-8.117, 4.449, 21.175]]}}], "notes_on_the_results": {"notes": ["at hole barriers under 0.13 eV the Fermi level is inside r²SCAN's own valence band, whose holes may hold the barrier up", "the search could add or remove atoms at the chemical potentials given, as if from a reservoir, and the interface energy includes what that gained; had the two crystals been their only source, with pure elements left over, the same cells would give 0.98 J/m², or less if those elements reacted in turn"]}, "run_times": ["structure search with the learned potential PET-MAD, 5 runs (86 to 180 atoms): 477 to 893 s each on 16 vCPUs (AMD EPYC, Intel Xeon).", "r²SCAN relaxation in our DFT code, 4 runs (86 to 167 atoms): 87 to 230 s each on 16 vCPUs (AMD EPYC, Intel Xeon).", "r²SCAN single point in our DFT code (86 atoms): 285 s on 16 vCPUs (AMD EPYC).", "r²SCAN single point in our DFT code, 3 runs (124 to 167 atoms): 156 to 188 s each on 16 vCPUs (AMD EPYC)."]}